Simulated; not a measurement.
{"formula": "TlRuOsO6", "space_group": "Ima2", "property": "magnetic ground state among collinear orders", "method": {"name": "r²SCAN", "program": "dft", "known_error": "On oxides and halides that come out as metals without a U in our tests, it told rightly whether a magnet has a net moment or is an antiferromagnet in 25 of 44, and gave moments to 32 of 38 that have no magnetic order. Its competing phases and elements may have used any of our builds. Put on one zero, their energies agreed within 0.13 meV per atom in nine of ten, but about one magnetic run in fifty ended in another state."}, "notes": ["The moments are spins alone, and a site's is that within a sphere whose radius is about 0.4 of its atom's shortest bond. That holds only a third to three quarters of a 4d or 5d ion's spin.", "A label such as O2 counts that element's sites, in the structure's order.", "The values with spin–orbit coupling rest on a further run, with no atom moved and the spins started along c. All the others leave it out.", "Without a U, r²SCAN can turn an insulating oxide or halide with moments into a metal.", "The magnetic orders were compared without spin–orbit coupling, which is strong on Ru and Os, and can change which is lowest.", "r²SCAN can give a metal moments that are too large, or that the real one lacks, and can choose the wrong order."], "caution": "Some of these results are doubtful; see the notes after them.", "values": {"magnetic_order": "antiferromagnetic", "kind_of_order_is_decided_in_this_method": true, "net_moment_μB_per_formula_unit": 0.0, "site_moments_μB": {"Ru": [1.06, -1.06], "Os": [0.53, -0.53], "O2": [0.07, -0.07], "O1": [0.06, -0.06], "O3": [0.1, -0.1]}, "with_spin_orbit": {"sizes_of_spin_moments_μB": {"Ru": 1.05, "Os": 0.48}}, "without_it_on_the_same_k_points": {"sizes_of_spin_moments_μB": {"Ru": 1.06, "Os": 0.53}}, "list_of_orders": [{"order": "Os opposed to Ru (spins opposed in none of the Ru–Ru pairs at 3.56 Å, all of the Os–Ru pairs at 3.56 Å and none of the Os–Os pairs at 3.58 Å)", "energy_meV_per_magnetic_atom": 0}, {"order": "spins opposed in all of the Ru–Ru pairs at 3.56 Å (no moment on Os)", "energy_meV_per_magnetic_atom": 11.6}, {"order": "spins opposed in half of the Ru–Ru pairs at 3.56 Å, 3/4 of the Os–Ru pairs at 3.56 Å and half of the Os–Os pairs at 3.58 Å", "energy_meV_per_magnetic_atom": 12.7}, {"order": "the ground state's order (spins opposed in all of the Ru–Ru pairs at 3.56 Å, half of the Os–Ru pairs at 3.56 Å and none of the Os–Os pairs at 3.58 Å)", "energy_meV_per_magnetic_atom": 14.0}]}, "structure": {"cell": {"a": 7.151, "b": 10.117, "c": 7.117}, "sites": [["Tl", "4b", 0.25, 0.1003, 0], ["Ru", "4b", 0.25, 0.7486, 0.1919], ["Os", "4a", 0, 0, 0.4398], ["O", "4b", 0.25, 0.0688, 0.4246], ["O", "4b", 0.25, 0.6839, 0.4394], ["O", "8c", 0.0553, 0.6208, 0.7421], ["O", "8c", 0.0642, 0.6206, 0.1227]], "relaxed_in": "r²SCAN", "starting_structure": "a calculated one from the Alexandria database"}, "ground_state": {"method": "r²SCAN", "program": "dft", "energy_above_hull_meV_per_atom": 43}, "notes_on_the_results": {"notes": ["By their coarse meshes of k-points, the list's energies can be several meV off.", "The crystal's relaxation began in space group Imma with 18 atoms in the primitive cell, and didn't keep that symmetry.", "Spins are opposed in all of the Ru–Ru pairs at 3.56 Å and in half of the Os–Ru pairs at 3.57 Å. The spins form (001) layers 1.8 Å apart, two up and two down. The pairs that O bridges at over 140° are Os–O–Ru at 3.57 Å (143°), all opposed.", "This is the lowest state found from 11 collinear starts. The list's distances and energies, per Ru or Os atom, are from rougher runs with fewer k-points, on the structure relaxed from parallel spins. With the two compared states relaxed and with the full k-points, this state lies 43 meV per Ru or Os atom below the state that parallel spins led to. The order that is lowest in the list ends 43 meV per Ru or Os atom above this one. Some spins of a parallel start turned over by themselves, so there is no relaxed parallel state to compare with. The list leaves out further states, from +16.2 up.", "This order ends lower than in the list, after a relaxation that shifts atoms by up to 0.42 Å."]}}